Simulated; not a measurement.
{"step": "Ti(N(CH3)2)2Cl2* + H* → Ti(N(CH3)2)2Cl* + HCl*", "face": "Al₃Ti(110)", "about": "Part of a network of reactions for the thermal atomic layer deposition of Al3Ti on itself. The slab was cut from the crystal at rev-vdW-DF2's lattice (a = 3.833, c = 8.610 Å), and is 8.1 Å thick, with its lowest 57% of atoms held and Al outermost. In rev-vdW-DF2 it had the lowest surface energy of 23 endings of 9 low-index faces that aren't polar, each in its smallest cell, at chemical potentials midway between those of the film's equilibria with its two neighbouring solids. In rev-vdW-DF2's tests of this slab with Cl, CO and an adatom, a finer k-mesh than the energies' moved an energy of adsorption by up to 0.03 eV (1.9%), a wider cell (where the site was the same) by 0.007 eV (0.5%), and more held layers by 0.07 eV (4.5%), where the percentages are of those energies' mean size.", "method": "Plane-wave PAW DFT in our DFT code. rev-vdW-DF2 made the structures and vibrations, from starts that learned potentials proposed, and r²SCAN+rVV10, optB88-vdW and RPBE are single points on those structures. optB88-vdW is close kin to rev-vdW-DF2, so their agreement shows little, and RPBE has no dispersion, so it binds large fragments too weakly. A star marks what is adsorbed. Each fragment is alone in its cell on a clean face, where a film that grows is crowded and rough. Energies are electronic, with no zero-point energy unless they say so. The slab is Al66Ti18, with its lowest 48 atoms held, in a cell of 1.40 nm² by 25 Å, with a dipole correction. Its k-mesh is 2×2 shifted for structures and 3×3 shifted for energies, which are extrapolated from a Gaussian smearing of 0.2 eV. Each energy had a search for lower electronic states. rev-vdW-DF2's also tested for a magnet, and the other methods have spin only where it found one. Wavenumbers are with the slab held still, so by the reduced mass the stretch of a bond to one of its atoms is too low, by up to about half where that atom is much the lighter. Reactants and products are each at their lowest found, and apart, from runs that aren't among those timed here. For a metal complex that any cycle doses, a whole silane, H2, O2, O3 and N2O, that is only among the forms in which it lands from the gas. Atoms count as bonded within 1.22 times the sum of their covalent radii plus 0.1 Å, and hollows of different stacking aren't told apart.", "search": "The learned potential PET-MAD began 18 scans and 40 guesses with the bonds half made, and refined the lowest, which it also tried at 24 other places. Another learned potential climbed from 32 copies of the lowest tops. DFT tried 2 of the lowest paths, and a lower one may exist. Moves between sites and conformers are taken to be faster than the step. One calculator jumped between all these structures, which is the likely cause of any warning on its trajectory's energy.", "known_errors": ["Against 15 barriers of small molecules on Ru, Rh, Ir and NiAl, derived from measurements (three are those of functionals that match molecular beams, one of them RPBE), the mean absolute error was 0.41 eV (46% of the mean size) in rev-vdW-DF2, 0.50 (55%) in r²SCAN+rVV10, 0.35 (39%) in optB88-vdW and 0.16 (18%) in RPBE. On average rev-vdW-DF2 put the 7 from the gas 0.56 eV (77%) too low, the 5 splittings on the surface 0.29 eV (31%) too low and the 3 recombinations 0.28 eV (22%) too high. In rev-vdW-DF2, 29 differences between them of over 0.2 eV (0.87 on average) were 58% off, and 86% had the right sign. So rev-vdW-DF2 missed our pass mark (0.2 eV and 25%, with differences under 50% off and 85% right in sign). RPBE met it. Trends between faces are barely tested. No measured case had a halogen, a precursor or a large ligand, or was on Mo or a silicide.", "In all 26 whole reactions that were checked against tabulated enthalpies (of metal halides, carbonyls and RuO₄), all four methods put the way from the gaseous precursor to the film too far uphill, by a mean 1.6 to 1.9 eV a molecule (47% to 57% of the mean size). Their spread doesn't show this error, and how it's shared among the steps is unknown.", "A random 162 steps were searched again on PET-MAD alone, about three times as hard and from another seed. In rev-vdW-DF2 its top was over 0.1 eV lower (about 14% of a typical barrier) in 24, and that much higher in 11. Only 10 of the lower ones were converged saddles that lead to the products, and those were at most 0.5 eV lower.", "As a test of the program alone, VASP made r²SCAN+rVV10 single points on the same structures for 1099 steps of smaller fragments without spin. Its barriers differed from our DFT code's by a mean 0.004 eV (0.6% of their mean size), and by at most 0.03."], "outcome": "The top is a saddle that was converged on DFT's forces, with a negative curvature along its mode. DFT relaxations from its two sides gave the structures before and after it. Those could stop at 0.05 eV/Å, so either may be a shelf and no true minimum.", "top_above_the_reactants_eV": {"rev-vdW-DF2": 1.87, "r²SCAN+rVV10": 1.98, "optB88-vdW": 1.9, "RPBE": 1.59, "range": "0.39 eV, 21% of their mean size (0.11 eV without RPBE)"}, "reaction_energy_eV": {"rev-vdW-DF2": 1.48, "r²SCAN+rVV10": 1.57, "optB88-vdW": 1.51, "RPBE": 0.93, "range": "0.64 eV, 47% of their mean size (0.09 eV without RPBE)", "signs": "agree"}, "rates": {"about": "By transition-state theory, at kT/h over the highest in free energy of the top and the two sides, with no tunnelling, diffusion or count of equivalent paths. Where two fragments meet, a constant is per site, and is to be multiplied by both coverages. The adsorbate's atoms vibrate harmonically on a rigid slab, with imaginary modes and those under 50 cm⁻¹ raised to that, which understates the entropy of what is loosely bound.", "°C": [200, 300, 400], "forward": {"rev-vdW-DF2_zero_point_change_to_the_top_eV": -0.06, "rev-vdW-DF2_prefactor_over_the_top_at_300_°C_per_s": "2.0e+13", "log10_rate_constant_per_s": {"rev-vdW-DF2": [-6.1, -2.7, -0.3], "r²SCAN+rVV10": [-7.2, -3.6, -1.0], "optB88-vdW": [-6.4, -2.9, -0.4], "RPBE": [-3.2, -0.2, 1.8], "range": [4.0, 3.4, 2.8], "range_without_RPBE": [1.1, 0.9, 0.7]}}, "backward": {"rev-vdW-DF2_zero_point_change_to_the_top_eV": 0.0, "rev-vdW-DF2_prefactor_over_the_top_at_300_°C_per_s": "1.7e+10", "log10_rate_constant_per_s": {"rev-vdW-DF2": [6.1, 6.7, 7.2], "r²SCAN+rVV10": [5.9, 6.6, 7.1], "optB88-vdW": [6.1, 6.8, 7.2], "RPBE": [3.2, 4.4, 5.2], "range": [2.9, 2.4, 2.0], "range_without_RPBE": [0.2, 0.2, 0.1]}}}, "in_rev-vdW-DF2": {"apart": {"Ti(N(CH3)2)2Cl2*": "Ti to 4 Al and 1 Ti; N to 1 Al (×2); Cl to 1 Al (×2)", "H*": "H to 2 Al and 1 Ti", "Ti(N(CH3)2)2Cl*": "Ti to 4 Al and 1 Ti; N to 1 Al (×2)", "HCl*": "no bond to the slab"}, "along_the_path": {"before": {"eV_against_the_top_on_the_structures_mesh": -1.62, "parting_Ti1–Cl20_Å": 2.34, "forming_Cl20–H22_Å": 2.76, "bonded": "Ti to 4 Al and 1 Ti; N to 1 Al (×2); Cl to 1 Al; H to 1 Al"}, "top": {"eV_against_the_top_on_the_structures_mesh": 0.0, "parting_Ti1–Cl20_Å": 3.48, "forming_Cl20–H22_Å": 1.43, "bonded": "Ti to 4 Al and 1 Ti; N to 1 Al (×2); Cl to 1 Al"}, "after": {"eV_against_the_top_on_the_structures_mesh": -0.35, "parting_Ti1–Cl20_Å": 5.66, "forming_Cl20–H22_Å": 1.33, "bonded": "Ti to 4 Al and 1 Ti; N to 1 Al (×2); Cl to 1 Al"}}, "at_the_top": {"bonds_to_the_slab_Å": {"Ti1–Ti(s)": [2.78], "Ti1–Al(s)": [2.81, 2.86, 2.88, 2.98], "N6–Al(s)": [1.97], "N15–Al(s)": [1.99], "Cl21–Al(s)": [2.4]}, "own_bonds_Å": {"Ti1–N6": 2.24, "C2–N6": 1.48, "N6–C7": 1.49, "Ti1–N15": 2.2, "C11–N15": 1.48, "N15–C16": 1.49, "Ti1–Cl21": 2.46, "Cl20–H22": 1.43}, "bader_charge_e": -1.37, "bader_charges_e": {"Ti1": 1.24, "C2": 0.29, "N6": -1.35, "C7": 0.29, "C11": 0.28, "N15": -1.35, "C16": 0.29, "Cl20": -0.42, "Cl21": -0.76}, "work_function_eV": {"clean": 4.3, "with_it": 4.27}, "d_band_centre_of_the_bonded_atoms_when_clean_eV": 1.23, "largest_move_of_a_slab_atom_Å": 0.16, "wavenumbers_cm-1": "96i 38 58 73 78 112 126 146 178 180 186 196 215 228 235 246 264 272 282 300 310 325 341 411 427 498 498 507 660 882 886 1003 1008 1062 1065 1078 1083 1117 1121 1191 1191 1196 1381 1381 1408 1409 1412 1421 1431 1434 1435 1441 1449 1451 2802 2873 2887 2901 2938 2956 2961 2967 3011 3014 3020 3032", "structure_Å": "Ti1 0.00 0.00 1.50; C2 2.66 1.34 2.70; H3 3.31 2.24 2.73; H4 3.18 0.55 2.16; H5 2.51 1.00 3.74; N6 1.36 1.68 2.07; C7 0.88 2.90 2.77; H8 0.68 2.69 3.83; H9 1.66 3.69 2.70; H10 -0.04 3.28 2.32; C11 -2.75 -1.09 2.48; H12 -2.72 -0.80 3.54; H13 -3.51 -1.89 2.38; H14 -3.08 -0.22 1.90; N15 -1.43 -1.58 2.04; C16 -1.10 -2.73 2.92; H17 -0.24 -3.29 2.55; H18 -0.88 -2.39 3.95; H19 -1.96 -3.42 2.96; Cl20 -1.99 1.79 3.72; Cl21 1.69 -1.56 2.38; H22 -1.63 1.68 2.34; Ti(s) 0.07 -0.09 -1.28; Al(s) -1.35 -2.16 0.13; Al(s) 1.45 2.06 0.14; Al(s) 1.45 -2.18 0.07; Al(s) -1.34 2.05 0.11"}}, "run_times": ["a search for a fragment's poses with the learned potential PET-MAD (105 atoms): 1,803 s on 16 vCPUs (Intel Xeon).", "a search for a step's saddles with the learned potential PET-MAD (106 atoms): 3,092 s on 16 vCPUs (AMD EPYC).", "rev-vdW-DF2 search for a saddle and its ends in our DFT code, with the learned potential PET-MAD choosing the steps, 2 runs (106 atoms): 1,078 to 1,551 s each on 16 vCPUs (Intel Xeon).", "rev-vdW-DF2 relaxation of a slab in our DFT code (84 atoms): 22 s on 16 vCPUs (AMD EPYC).", "rev-vdW-DF2 single point on a slab in our DFT code, with a search for lower electronic states, 2 runs (84 atoms): 16 to 228 s each on 16 vCPUs (AMD EPYC).", "r²SCAN+rVV10 single point on a slab in our DFT code, with a search for lower electronic states, 2 runs (84 to 106 atoms): 87 to 183 s each on 16 vCPUs (AMD EPYC).", "optB88-vdW single point on a slab in our DFT code, with a search for lower electronic states, 2 runs (84 to 106 atoms): 23 to 40 s each on 16 vCPUs (AMD EPYC).", "RPBE single point on a slab in our DFT code, with a search for lower electronic states, 2 runs (84 to 106 atoms): 21 to 58 s each on 16 vCPUs (AMD EPYC).", "searches for saddles and their ends with a learned potential, and not DFT (106 atoms): 32 s on one shared H100.", "rev-vdW-DF2 single point on a slab in our DFT code, with a search for lower electronic states (106 atoms): 135 s on 32 vCPUs (AMD EPYC).", "rev-vdW-DF2 force constants of an adsorbate by finite differences in our DFT code, 4 runs (106 atoms): 553 to 1,673 s each on 16 vCPUs (AMD EPYC, Intel Xeon)."]}